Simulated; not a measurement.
{"formula": "Ba2SiO4", "space_group": "Pnma", "property": "band gap under pressure", "method": {"name": "r²SCAN, from cells of slightly less and more volume with the shape and atoms relaxed, at 0 K", "program": "dft", "known_error": "In our tests of r²SCAN on nine mostly stiff crystals without moments, the gap's dE/d ln V was on average 1.0 eV from the measured one and its dE/dP 7 meV per GPa, though a soft crystal's error per GPa can be many times that."}, "notes": ["The remaining notes are on the crystal's structure and ground state.", "A crystal with this formula and space group has been made, but this one began from another, predicted structure, and needn't have the same arrangement of atoms.", "The gap in r²SCAN is typically 20 to 30% too narrow, by our tests."], "caution": "The crystal's structure or ground state is in some doubt; see the notes after the results.", "structure": {"cell": {"a": 12.387, "b": 7.808, "c": 5.415}, "sites": [["Ba", "4a", 0, 0, 0], ["Ba", "4c", 0.2145, 0.25, 0.4833], ["Si", "4c", 0.3985, 0.25, 0.9365], ["O", "4c", 0.022, 0.25, 0.6811], ["O", "4c", 0.4059, 0.25, 0.2378], ["O", "8d", 0.1639, 0.5799, 0.3259]], "relaxed_in": "r²SCAN", "starting_structure": "a guess, made by putting other elements into a known structure and scaling its cell"}, "values": {"gap_slope_with_pressure_meV_per_GPa": 54.7, "gap_slope_with_log_volume_eV": -3.46, "least_direct_gap_slope_with_log_volume_eV": -3.46, "hydrostatic_bulk_modulus_GPa": 63.2}, "ground_state": {"method": "r²SCAN", "program": "dft", "energy_above_hull_meV_per_atom": 104, "band_gap_eV": 3.53, "magnetic_order": "none"}, "notes_on_the_results": {"notes": ["With 2% less and more volume (steps of 0.02 in ln V), and the shape and atoms relaxed, the pressure changes by +1.29 and −1.24 GPa, which is a bulk modulus of 63.2 GPa. Each 1% of volume changes a by 0.64%, b by 0.16% and c by 0.20%.", "The r²SCAN gap changes by +72 meV when squeezed and by −67 meV when stretched, so dE/d ln V is −3.46 eV and dE/dP is 54.7 meV per GPa.", "The gap stays direct, so the least direct gap has nearly the same slope.", "The remaining notes are on the crystal's structure and ground state.", "The crystal lies 104 meV per atom above another structure of this formula, one from the Materials Project in space group Pnma too but with its atoms arranged differently."]}, "run_times": {"this_property": ["r²SCAN relaxation in a fixed cell, 8 runs (28 atoms, 105 k-points): from 11 s (2 steps) to 46 s (5 steps) on 16 vCPUs, summing to 2.9 min.", "r²SCAN single point with band energies, 3 runs (28 atoms, 24 k-points, bands at 27 k-points): 11 to 18 s each on 16 vCPUs, summing to 42 s.", "Together these used 57 vCPU-minutes."]}}